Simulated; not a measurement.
{"formula": "Mg2Pd6Cu", "space_group": "P4_2/mnm", "property": "Bader charges", "method": {"name": "r²SCAN, with Bader's analysis of the density", "program": "our DFT code", "known_error": "In our tests on over 100 crystals, our DFT code's and VASP's mean charges of an element differed by 0.01 e in the median, and by about 0.3 e at most, in perchlorates, where our DFT code's match a calculation with all the electrons."}, "notes": ["Sites are numbered by element in the order of the structure's list, and are given only where an element's atoms differ by 0.05 e or more.", "A Bader charge is not an oxidation state: in a salt it's usually smaller, and in an alloy it also counts how the atoms share the space.", "Our own script averages the atoms' charges, and gives any maximum of the density on a bond between two like atoms of a non-metal or metalloid to those atoms.", "Electrons between the atoms, as in an electride, count as an atom's unless the density has a maximum there."], "structure": {"cell": {"a": 8.057, "c": 4.09}, "sites": [["Mg", "4f", 0.3097, 0.3097, 0], ["Pd", "4g", 0.363, 0.637, 0], ["Pd", "8i", 0.0204, 0.6712, 0], ["Cu", "2a", 0, 0, 0]], "relaxed_in": "r²SCAN", "starting_structure": "a calculated one from the Alexandria database"}, "values": {"mean_charges_e": {"Mg": 1.6, "Pd": -0.55, "Cu": 0.1}, "charges_of_unlike_sites_e": {"Pd1": -0.61, "Pd2": -0.52}, "mean_basin_volumes_Å3": {"Mg": 5.3, "Pd": 18.3, "Cu": 12.1}}, "ground_state": {"method": "r²SCAN", "program": "our DFT code", "energy_above_hull_meV_per_atom": 4, "magnetic_order": "none"}, "run_times": {"this_property": ["Our DFT code, r²SCAN single point with Bader charges (18 atoms, 350 k-points): 37 s on 4 vCPUs (AMD EPYC)."]}}